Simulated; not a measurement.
{"formula": "Sr2Ca6Au", "space_group": "Fm-3m", "property": "electric field gradients and quadrupole couplings", "method": {"name": "r²SCAN", "program": "dft", "known_error": "These runs use the DFT code's usual PAW data, as the ground state did."}, "notes": ["The gradients are for atoms at rest. Vzz is the tensor's principal value of largest size. A coupling is the size of eQVzz/h, for the isotope's tabulated quadrupole moment Q (Stone, IAEA, INDC(NDS)-0833, 2021).", "Spin–orbit coupling is left out, which can move the gradients at and beside Au. In our tests it moved some heavy elements' by next to nothing, and Bi's in Bi₂Se₃ by over half.", "The gradients are those of the magnetic state, whose order, uneven filling of the orbitals or slight distortion can give a site a gradient or an asymmetry that the structure's symmetry forbids. Where it makes a site's atoms differ, the largest is given. An NQR line leaves out the hyperfine field of that order, which would split it.", "The remaining notes are on the crystal's structure and ground state.", "r²SCAN can give a metal moments that are too large, or that the real one lacks, and can choose the wrong order."], "values": {"sites": {"Sr": {"Vzz_1e21_V_per_m2": 0.0}, "Ca": {"Vzz_1e21_V_per_m2": -2.31, "asymmetry": 0.0, "Vzz_axis": "along ⟨100⟩ (towards a neighbouring Au)", "isotope": "43Ca", "quadrupole_coupling_size_MHz": 2.28, "highest_NQR_line_MHz": 0.489}, "Au": {"Vzz_1e21_V_per_m2": 0.0}}}, "structure": {"cell": {"a": 11.554}, "sites": [["Sr", "8c", 0.25, 0.25, 0.25], ["Ca", "24e", 0.2527, 0, 0], ["Au", "4a", 0, 0, 0]], "relaxed_in": "r²SCAN", "starting_structure": "a calculated one from the Alexandria database"}, "ground_state": {"method": "r²SCAN", "program": "dft", "energy_above_hull_meV_per_atom": null, "magnetic_order": "ferromagnetic"}, "notes_on_the_results": {"notes": ["Among the atoms of Ca, Vzz lies along 3 different directions.", "The remaining notes are on the crystal's structure and ground state.", "We don't give the energy above the hull, which is in doubt."]}, "run_times": {"this_property": ["r²SCAN single point with electric field gradients (9 atoms, 1,024 k-points, spin-polarised): 4.6 min on 4 vCPUs (Intel Xeon).", "r²SCAN single point with electric field gradients on a coarser k-mesh as a check (9 atoms, 8×8×8 k-mesh, spin-polarised): 3.1 min on 4 vCPUs (Intel Xeon).", "Together these used 31 vCPU-minutes."]}}